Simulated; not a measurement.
{"formula": "KAlB14", "space_group": "Imma", "property": "relaxed structure and formation energy", "method": {"name": "r²SCAN", "program": "dft", "known_error": "On alloys and other crystals with few anions or none in our tests, it missed measured formation enthalpies by 0.05 eV per atom and volumes by 1.5% on average. Its competing phases and elements may have used any of our builds. Put on one zero, their energies agreed within 0.13 meV per atom in nine of ten, but about one magnetic run in fifty ended in another state."}, "notes": ["A learned potential took the relaxation's first steps, and DFT finished it. No distortion of lower symmetry was looked for, except any that an order of spins or orbitals brings, so the crystal may be unstable against one.", "The hull is built from a list of measured and predicted phases of these elements, in the same method. Most of those were relaxed by a learned potential and then loosely by DFT, which in a few left the potential's cell as it was.", "A label such as B1 counts that element's sites, in the structure's order.", "The formation energy is relative to bcc K, fcc Al and α-rhombohedral B.", "Our list of phases has no other structure of this formula, so none was compared.", "The gap in r²SCAN is typically 20 to 30% too narrow, by our tests."], "values": {"formation_energy_eV_per_atom": -0.114, "energy_above_hull_meV_per_atom": 0, "cohesive_energy_eV_per_atom": 5.81, "band_gap_eV": 2.22, "gap_is_direct": false, "least_direct_gap_eV": 2.61, "density_g_per_cm3": 2.78, "volume_Å3_per_atom": 8.12, "magnetic_order": "none", "dimensions_of_bonding": 3, "is_polar": false, "nearest_neighbours_Å": {"B–B": 1.77, "Al–B": 2.1, "K–B": 2.62}, "neighbours": {"K": "16 B at 2.62 to 2.86 Å and 2 K at 3.35 Å [4 more B at 3.21 Å]", "Al": "12 B (4 at 2.10, 4 at 2.39 and 4 at 2.51 Å) [4 more B at 2.92 Å]", "B1": "6 B at 1.77 to 1.84 Å and 2 Al at 2.39 Å", "B2": "3 B (2 at 1.77 and 1 at 1.82 Å), 2 Al at 2.10 Å and 1 K at 2.62 Å", "B3": "6 B (1 at 1.82 and 5 at 1.84 Å) and 1 K at 2.80 Å", "B4": "6 B at 1.78 to 1.88 Å and 2 K at 2.76 and 2.86 Å", "B5": "6 B at 1.77 to 1.84 Å, 1 Al at 2.51 Å and 1 K at 2.86 Å"}, "shortest_distances_of_other_pairs_Å": {"Al–Al": 2.92, "K–Al": 3.65}, "lowest_mixture_of_other_formulas": [{"formula": "Al3B28", "space_group": "P1", "share_of_atoms": 0.526, "formation_energy_eV_per_atom": -0.039, "structure_is_by_analogy": true}, {"formula": "KB6", "space_group": "Pm-3m", "share_of_atoms": 0.438, "formation_energy_eV_per_atom": -0.081, "structure_is_from": "the Materials Project"}, {"formula": "Al23B50", "space_group": "P-1", "share_of_atoms": 0.037, "formation_energy_eV_per_atom": -0.065, "structure_is_from": "the Materials Project"}], "energy_above_that_mixture_meV_per_atom": -56}, "structure": {"cell": {"a": 5.833, "b": 10.664, "c": 8.356}, "sites": [["K", "4e", 0, 0.25, 0.6508], ["Al", "4c", 0.25, 0.25, 0.25], ["B", "8h", 0, 0.0855, 0.164], ["B", "8h", 0, 0.1432, 0.3685], ["B", "8h", 0, 0.1647, 0.9681], ["B", "16j", 0.1612, 0.0562, 0.8387], ["B", "16j", 0.25, 0.0779, 0.0451]], "relaxed_in": "r²SCAN", "before_relaxation": {"source": "a guess, made by putting other elements into another crystal's structure, and relaxing or resizing it with learned potentials", "space_group": "Imma", "cell": {"a": 5.849, "b": 10.614, "c": 8.389}, "sites": [["K", "4e", 0, 0.25, 0.6511], ["Al", "4c", 0.25, 0.25, 0.25], ["B", "8h", 0, 0.0863, 0.163], ["B", "8h", 0, 0.1445, 0.3687], ["B", "8h", 0, 0.1646, 0.9673], ["B", "16j", 0.1622, 0.0554, 0.8387], ["B", "16j", 0.2489, 0.0784, 0.045]]}}, "notes_on_the_results": {"notes": ["The relaxed crystal is itself among the listed phases, one built by analogy with a form of LiAlB₁₄.", "No moments survive from a start with parallel spins.", "The band gap is indirect, from the zone-boundary point k = (0, 1, 0) to the zone-boundary point k = (0.5, 0, 0.5). The least direct gap lies at a point near k = (0.28, 0, 0). Here k is in the reciprocal axes of the conventional cell."]}, "run_times": {"relaxation_and_ground_state": ["The learned potential PET-MAD, first guess at the structure, which DFT may not use (32 atoms): 10 s on 4 vCPUs (Intel Xeon).", "r²SCAN single point (32 atoms, 45 k-points, spin-polarised): 38 s on 4 vCPUs (Intel Xeon).", "r²SCAN single point (32 atoms, 160 k-points): 11 s on 16 vCPUs (Intel Xeon).", "r²SCAN relaxation (32 atoms, 45 k-points, 7 steps): 9 s on 16 vCPUs (Intel Xeon).", "r²SCAN single point with band energies, 2 runs (32 atoms, 45 k-points): 8 s (bands at 33 k-points) and 13 s (bands at 66 k-points) on 16 vCPUs.", "Together these used 14 vCPU-minutes."]}}